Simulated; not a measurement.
{"formula": "Ti2C", "space_group": "Fd-3m", "property": "dilute substitutional solute", "of": {"solute": "Si"}, "method": {"name": "r²SCAN supercell, relaxed in a fixed cell and corrected for its strain", "program": "dft", "known_error": "In pure non-magnetic metals, plain r²SCAN missed 22 measured heats of solution by 0.13 eV on average and up to 0.5, 32 changes of volume by 0.6 Å³ and up to 3.8, with transition metals' the worst, and 18 bindings with a vacancy by 0.07 eV and up to 0.2, and all three heats at saturation were 0.3 to 0.7 eV too high; no compound was checked."}, "notes": ["One atom of Si took the place of one of C or Ti in a supercell of 72 atoms that repeats every 10.6 Å, and the atoms were relaxed in the fixed cell. Each of two unlike sites was calculated."], "caution": "Some of these results are doubtful; see the notes after them.", "structure": {"origin_choice": 2, "cell": {"a": 8.621}, "sites": [["Ti", "32e", 0.2437, 0.2437, 0.2437], ["C", "16c", 0, 0, 0]], "relaxed_in": "r²SCAN", "starting_structure": "a calculated one from the Materials Project"}, "values": {"replaces": "C", "heat_of_solution_from_its_element_eV": 1.08, "chemical_potential_of_the_replaced_atom_for_that_heat_from_its_element_eV": -2.26, "heat_of_solution_at_saturation_eV": 3.22, "change_of_volume_Å3_per_solute_atom": 10.6, "strongest_binding_with_a_neighbouring_vacancy_eV": 0.31, "that_vacancy_is_of": "C"}, "ground_state": {"method": "r²SCAN", "program": "dft", "energy_above_hull_meV_per_atom": 5, "magnetic_order": "none"}, "notes_on_the_results": {"notes": ["Its heat of solution on C is 1.08 eV, counted from Si (space group Fd-3m). That is for the growth of the host that favours the solute most, with a chemical potential, counted from the element at 0 K, of −2.26 eV for C, in equilibrium with elemental Ti and solid Ti₃C₂ from Alexandria. The heat would be 2.11 eV on Ti, in the growth that favours each. At saturation the heat on C is 3.22 eV, with chemical potentials, counted from the elements at 0 K, of −2.14 eV for Si and −2.26 eV for C, in equilibrium with elemental Ti, solid Ti₃C₂ from Alexandria and solid Ti₂Si (structure by analogy). That heat depends on how stable solid Ti₃C₂ and solid Ti₂Si really are, for which only a predicted structure was used. The higher the heat at saturation, the less dissolves.", "With the Si on C, relaxing moves the nearest atoms: 6 Ti by 0.24 Å outwards. The Si stays on the site, and as nearest neighbours has 6 Ti at 2.34 Å. By the cell's stress and the host's bulk modulus, each atom of Si would swell the crystal by 10.6 Å³, or 79% of a mean atom's volume. For the fixed cell's strain, 0.05 eV has been taken off its energy there. For a large misfit, larger cells changed the heats by up to 0.2 eV in our three tests, and may change them by more. This state has no moments, and no run started with one on the solute.", "On Ti the Si would change the volume by −4.4 Å³, and has 3 C at 1.98 Å.", "Its binding energy with a vacancy of C at 3.05 Å is 0.31 eV, so they attract. There the Si, which is on C, moves 0.19 Å towards the empty site. That is counted from the solute and the vacancy in cells of their own, with every cell corrected for its strain. A lone vacancy takes 1.00 eV on C and 5.01 eV on Ti, in the growth for which the heat of solution is given.", "With a vacancy of Ti at 2.10 Å, the Si moves over half way into the empty site, and the cell lies 4.26 eV under the two apart. That can part into other defects than those two, so it isn't counted as a binding, though it may be bound.", "No site between the atoms was calculated. Each cell was relaxed again after the Si, or a lone vacancy's neighbour, had been pushed 0.3 Å off its place, so that no symmetry could hold it. That gained no more than 0.02 eV. A lower form may still have been missed. Zero-point motion and the entropy of vibrations are left out."]}, "run_times": {"this_property": ["Choice of a supercell: 3 s on 16 vCPUs (AMD EPYC).", "r²SCAN single point, 3 runs (12 atoms, 1,080 k-points): 50 to 64 s each on 4 vCPUs (AMD EPYC), summing to 2.7 min.", "r²SCAN single point, 12 runs: from 1.9 min (72 atoms, 3×3×3 k-mesh, spin-polarised) to 6.0 min (71 atoms, 3×3×3 k-mesh, spin-polarised) on 16 vCPUs (AMD EPYC), summing to 49 min.", "r²SCAN relaxation in a fixed cell, 18 runs (3×3×3 k-mesh): from 44 s (72 atoms, 4 steps) to 3.6 min (71 atoms, 14 steps) on 16 vCPUs (AMD EPYC), summing to 31 min.", "Together these used 21 vCPU-hours.", "Its runs, timed or not, include those on the perfect crystal, but not any shared ones behind its elements' energies and its competing phases."]}}